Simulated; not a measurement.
{"formula": "ZrNi3", "space_group": "P6_3/mmc", "property": "optical response and colour of a metal", "method": {"name": "r²SCAN", "program": "dft", "known_error": "In our tests on 21 metals, its reflectance near 633 nm missed the measured one by 4 percentage points in the median, but by 19 to 28 in copper, TiN and AuAl₂, and in an earlier test by 38 in VN."}, "notes": ["The spectrum is that of independent particles, without local fields or spin–orbit coupling. The free electrons' damping isn't calculated, but taken as 0.1 eV. The transitions between bands are smeared by 0.1 eV, and their lifetimes, which would smooth peaks and dips, are left out.", "A reflectance is a flat surface's at normal incidence, and the colour is that of its mirror reflection in daylight. They and ε are means over polarisations. The film is free-standing and has that mean ε, and the sunlight is AM1.5G. The sphere is far smaller than the wavelength, and a value for a range is a mean over photon energy.", "The lowest plasmon is taken as the first energy at which ε₁ rises through zero with an ε₂ under 2, or under 5 if that zero is sharp. The strongest peak of energy loss can lie far higher. Over 8 eV ε₁ often grazes zero, so the plasmon can be many eV wide, and another zero could have counted. Its energy hasn't been tested against measurement."], "structure": {"cell": {"a": 5.269, "c": 4.267}, "sites": [["Zr", "2c", "1/3", "2/3", 0.25], ["Ni", "6h", 0.8448, 0.6896, 0.25]], "relaxed_in": "r²SCAN", "starting_structure": "a measured one from the Crystallography Open Database"}, "values": {"unscreened_plasma_energy_of_free_electrons_eV": 2.51, "least_unscreened_plasma_energy_over_polarisations_eV": 2.22, "polarisation_of_plasmon_and_onset": "along c", "lowest_plasmon_eV": 10.34, "interband_onset_eV": null, "reflectance_percent": {"450 nm": 62, "550 nm": 60, "633 nm": 61, "650 nm": 61}, "permittivity_at_633_nm": {"ε1": 5.9, "ε2": 33}, "interband_ε2": {"0.5 eV": 19, "0.75 eV": 29, "1 eV": 30, "1.25 eV": 37, "1.5 eV": 47, "2 eV": 33, "3 eV": 19, "5 eV": 8.8}, "colour_CIELAB": {"L*": 82, "a*": 0, "b*": -1, "C*": 1}, "sunlight_absorbed_by_an_opaque_piece_percent": 40, "daylight_through_a_10_nm_film_percent": 13, "width_of_hyperbolic_range_eV": 0.0, "absorption_of_a_small_sphere_in_water_um2_per_um3": {"400 to 700 nm": 9.8, "700 to 1350 nm": 2.4}, "mean_interband_ε2_from_800_to_2500_nm": 33}, "ground_state": {"method": "r²SCAN", "program": "dft", "energy_above_hull_meV_per_atom": 0, "magnetic_order": "none"}, "notes_on_the_results": {"notes": ["The free electrons' plasma energy is 2.51 eV (2.2 across c and 3.0 along c). The plasmon is given for light polarised along c, where the crystal conducts best. That polarisation's ε₁ first rises through zero at 0.47 eV, but with an ε₂ of 31 that is too damped to count as a plasmon. The lowest zero that is sharp, or has little loss, is the plasmon at 10.34 eV.", "Up to 8 eV, the mean ε₂ of the transitions between bands has a local peak of 47 at 1.5 eV. For light polarised along c, the ε₂ of the transitions between bands is already over 1 at 0.3 eV, the lowest energy that is looked at, so no onset is given. A clear window, in which it stays under 1 just above the plasmon, is looked for only where the plasmon lies under 5 eV.", "At 633 nm, by axis, ε is 12 + 37i across c and −6.8 + 26i along c. Depending on the polarisation, it reflects 59% across c and 63% along c, a contrast of 4 points.", "The absorption of a small sphere of it in water has no strong, clear peak between 0.5 and 5 eV, but rises to 61 μm² per μm³ by 5 eV. The sphere's plasmon needs ε₁ near −3.5 and a small ε₂.", "From 1.66 eV to 2.48 eV, ε₁ is negative for one polarisation and positive for another, and that is the widest of several such stretches. But to count as hyperbolic it has to be larger in size than ε₂ in both, and no such range is 0.05 eV wide. Within that stretch it comes nearest at 1.92 eV, where ε is 13 + 36i across c and −7.5 + 28i along c."]}, "run_times": {"this_property": ["r²SCAN single point with independent-particle optics (8 atoms, 640 k-points, 73 empty bands): 26 min on 4 vCPUs (AMD EPYC)."]}}